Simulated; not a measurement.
{"formula": "Tm3Fe2Ge3", "space_group": "Cmcm", "property": "magnetic moments under pressure", "method": {"name": "r²SCAN, from cells of slightly less and more volume with the shape and atoms relaxed, at 0 K", "program": "our DFT code", "known_error": "In our tests of r²SCAN on three strongly magnetic metals, the net moment's fall with pressure was within 12% of the measured one in two of them, but three times too small in YFe₂, and in 29 crystals whose d ln m/d ln V was 1 or more, another meta-GGA found no magnetic order in half, and typically differed by a factor of two in the rest; none of those tests used our PAW files with 4f in the core."}, "notes": ["The remaining notes are on the crystal's structure and ground state.", "Tm is calculated as trivalent, with its 4f electrons held in the core, so their moment and levels are left out. Its PAW file is pslibrary's, regenerated with an added f projector that was set by agreement with VASP.", "r²SCAN puts the magnetic metals Cr, Fe and Co too low in energy beside many of their compounds, so one that has been made can seem unstable, most of all where that element is among its competing phases.", "r²SCAN can give a metal moments that are too large, or that the real one lacks, and can choose the wrong order."], "caution": "The crystal's structure or ground state is in some doubt; see the notes after the results.", "structure": {"cell": {"a": 4.168, "b": 10.508, "c": 13.762}, "sites": [["Tm", "4c", 0, 0.1409, 0.25], ["Tm", "8f", 0, 0.4203, 0.1114], ["Fe", "8f", 0, 0.2855, 0.5882], ["Ge", "4c", 0, 0.8387, 0.25], ["Ge", "8f", 0, 0.1184, 0.0422]], "relaxed_in": "r²SCAN", "starting_structure": "a calculated one from the Materials Project"}, "values": {"log_moment_slope_with_log_volume": 0.89, "hydrostatic_bulk_modulus_GPa": 96.4}, "ground_state": {"method": "r²SCAN", "program": "our DFT code", "energy_above_hull_meV_per_atom": 50, "magnetic_order_without_4f_moments": "ferrimagnetic"}, "notes_on_the_results": {"notes": ["With 2% less and more volume (steps of 0.02 in ln V), and the shape and atoms relaxed, in the same magnetic order, the pressure changes by +2.01 and −1.84 GPa, which is a bulk modulus of 96.4 GPa. Each 1% of volume changes a by 0.27%, b by 0.41% and c by 0.32%.", "The integral of the spin density's size, which is 0.81 μB per atom, changes by −1.84% when squeezed and by +1.73% when stretched, so d ln m/d ln V is 0.89. The net moment changes by 0.000 and +0.002 μB per formula unit.", "The remaining notes are on the crystal's structure and ground state.", "In its magnetic order, a distortion shifts atoms by up to 0.07 Å, which is averaged out in the structure that is given."]}, "run_times": {"this_property": ["Our DFT code, r²SCAN relaxation in a fixed cell, 7 runs (32 atoms, 162 k-points, spin-polarised): from 5.7 min (4 steps) to 10 min (5 steps) on 16 vCPUs (AMD EPYC), summing to 63 min."]}}